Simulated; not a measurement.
{"formula": "K2PtCl6", "space_group": "Fm-3m", "property": "point defect", "of": {"defect": "interstitial Cl"}, "method": {"name": "r²SCAN+rVV10 supercell at one k-point, searched from several starting structures in PBEsol, corrected for its size, and set against HSE06's band edges", "program": "VASP 6.6.1, with our DFT code for the band edges and the permittivity, and pydefect 0.10.1 for the correction"}, "notes": ["Charges from +1 to −1 were calculated, in a supercell of 54 atoms whose images lie 11.8 Å apart. There, at one mean-value k-point, away from Γ, VASP relaxed nine defect structures with PBEsol, and then, with r²SCAN+rVV10, the best at each charge that the defect held. A relaxation stops, often at its first step in the second functional, once it is predicted to gain under 4 meV more in the first or 8 meV in the second, and that gain is counted. One that runs out of steps may have up to 50 meV left. The size correction (after Kumagai and Oba) uses a static permittivity of 6.7.", "Each charge's spin was chosen at a k-point that splits degenerate levels, and in PBEsol unless another came close there, so a higher one may be the true one. Only its likeliest places were calculated, so a lower one may have been missed. Only the nearest neighbours are listed, so longer bonds may be left out. In such a compound of Pt, HSE06's gap may be too wide as well as too narrow, and the levels' depths err with it. The edges' error also passes into the formation energies of charged states, and of those with a shallow or localised carrier.", "The remaining notes are on the crystal's structure and ground state.", "In our tests on compounds of Rh, Ir, Pd, Pt or Au with oxygen or a halogen, the gap in r²SCAN+rVV10 was typically 30 to 50% narrower than HSE06's, which may itself be too wide.", "With spin–orbit coupling a gap in r²SCAN+rVV10 is usually too narrow, so it needn't be nearer the real one than the gap without."], "caution": "Some of these results are doubtful; see the notes after them.", "structure": {"cell": {"a": 9.661}, "sites": [["K", "8c", 0.25, 0.25, 0.25], ["Pt", "4a", 0, 0, 0], ["Cl", "24e", 0.2407, 0, 0]], "relaxed_in": "r²SCAN+rVV10", "starting_structure": "a measured one from the Crystallography Open Database"}, "values": {"host_band_gap_eV": 3.07, "stable_charges": [1, -1], "further_charges_may_be_stable": true, "transition_levels": [{"charges": "+1/-1", "above_valence_band_eV": 1.83, "below_conduction_band_eV": 1.24}], "formation_energy_with_fermi_level_at_valence_band_top_eV": {"+1": 0.8, "0": 2.64, "-1": 4.46}, "formation_energy_with_fermi_level_in_mid_gap_eV": 2.33, "growth_for_these_energies": {"chemical_potentials_from_elements_at_0_K_eV": {"Cl": -1.13}, "in_equilibrium_with": ["elemental Pt", "solid KCl from the Materials Project"]}, "capture_of_a_carrier": {"charge_before": -1, "captures": "hole", "zero_phonon_line_eV": 1.82, "relaxation_energy_eV": 0.91, "mean_phonon_energy_meV": null, "huang_rhys_factor": null, "classical_barrier_to_nonradiative_capture_eV": null, "emission_peak_if_radiative_eV": 0.9, "emission_width_at_300_K_eV": 0.51}}, "ground_state": {"method": "r²SCAN+rVV10", "program": "our DFT code", "energy_above_hull_meV_per_atom": 0, "magnetic_order": "none"}, "notes_on_the_results": {"notes": ["Aligned by the mean electrostatic potential, HSE06's valence-band top lies 0.73 eV below r²SCAN+rVV10's, and its conduction-band bottom 0.40 eV above r²SCAN+rVV10's, whose gap is 1.93 eV with the supercell's settings. These values leave out spin–orbit coupling, which narrows the ground state's gap by 0.13 eV. Unless it is said below, a deep level stays put while those edges move, so its depth changes by that edge's shift.", "The level (+1/−1) takes more than one electron at once, but there the charge 0 lies 0.01 eV higher, so near that a negative U isn't shown.", "At a charge of −1, it has 6 Cl at 2.68 to 2.70 Å. At a charge of +1, it has 2 Cl at 2.26 Å.", "By these energies the crystal can't form from Cl₂ at 1000 K and 1 bar (−1.20 eV for Cl), so the growth that needs the least of that gas is taken, whether or not it is the best. From its element at 0 K, whatever else that would form, it costs 1.13 eV less.", "At a charge of −1 the defect can capture a hole from the valence-band top, which frees 1.82 eV. The atoms then rearrange, by 16.6 amu^½ Å in mass-weighted distance, and give 0.91 eV to phonons, so the emission peaks at 0.90 eV. Of that relaxation, 0.14 eV is the correction for the cell's size, mostly for the ions' polarisation beyond it. The motion and its forces are only those within the cell. An atom moves by 1.5 Å or more, so that distance is too long if a like site lies nearer. By the forces that set off that motion, the phonons' mean energy is 9 meV, and so the Huang–Rhys factor is 100. That makes the band 0.21 eV wide at half its height in the cold, and 0.51 eV at 300 K. The two states' parabolas cross 0.22 eV up, which is the classical barrier to capture without light. Any error in HSE06's gap passes into these energies. This capture is at the level (0/−1), 1.82 eV above the valence-band top and 1.25 eV below the conduction-band bottom. That isn't among the levels above, since the state at a charge of 0 misses being stable by 0.01 eV where it comes nearest. In that state, with one unpaired electron and 55% of the atoms' spin on one Cl, it has 4 Cl at 2.61 to 3.13 Å and 2 K at 3.07 to 3.10 Å, and 2 Cl atoms have moved 0.9 to 1.1 Å away from it. One pair of parabolas doesn't describe so long a move, so the phonons' energy, the Huang–Rhys factor and the barrier can't be trusted. The hole is taken from its band's edge, though by this method it first traps itself in this crystal, by perhaps 0.23 eV, which would lower the zero-phonon line by as much. In our tests in GaN, this method's emission peaks were 0.15 to 0.9 eV too low.", "At a charge of −1 at least one starting structure didn't settle, or rearranged the whole cell, and is left out.", "The remaining notes are on the crystal's structure and ground state.", "An estimate puts this formula's other structure higher. It rests on a stored DFT result in our DFT code's r²SCAN, shifted by a fit to the scale of our DFT code's r²SCAN+rVV10. Only the shift depends on a structure that a learned potential relaxed."], "on_the_method": {"known_error": "This sort of defect wasn't checked systematically, but donors' levels deeper than 0.1 eV were 0.4 eV from measured ones on average, and anion vacancies' 0.6 eV; formation energies were 0.5 eV off for Schottky and Frenkel pairs, nearly all in halides, and a like calculation of neutral oxygen vacancies was 0.8 eV off."}}, "run_times": {"this_property": ["Our DFT code, r²SCAN single point, 2 runs (9 atoms): 4 s (4×4×4 k-mesh) and 6 s (6×6×6 k-mesh) on 4 vCPUs (AMD EPYC).", "Our DFT code, r²SCAN single point with band energies, 2 runs (9 atoms, 4×4×4 k-mesh): 5 s (bands at 20 k-points) and 6 s (bands at 3 k-points) on 4 vCPUs (AMD EPYC).", "Our DFT code, HSE06 single point (9 atoms, 4×4×4 k-mesh): 14 s on 16 vCPUs (Intel Xeon).", "Our DFT code, r²SCAN single point with band energies (9 atoms, 5×5×5 k-mesh, bands at 4 k-points): 5 s on 4 vCPUs (Intel Xeon).", "Our DFT code, r²SCAN DFPT Γ-point phonons, permittivity and Born charges with their ground state (9 atoms, 4×4×4 k-mesh, further k-points of its own for the field's response): 19 s on 16 vCPUs (Intel Xeon).", "pydefect, finite-size charge corrections, 10 runs: 2 to 3 s each on 4 vCPUs, summing to 22 s.", "Its runs, timed or not, include those on the perfect crystal, and any on an element, but not those behind its hull of competing phases."]}}